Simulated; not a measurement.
{"formula": "Li2CaZrS4", "space_group": "P2/m", "property": "effective masses", "method": {"name": "r²SCAN without spin–orbit coupling or phonons, as the bare bands' conductivity masses, averaged over each edge's carriers at 300 K", "program": "The DFT code and BoltzTraP2 26.3.1", "known_error": "In our tests against HSE06 with spin–orbit coupling, r²SCAN's mean masses were 8% off for the electrons of 12 semiconductors and 13% off for the holes of nine, which were mostly too light."}, "notes": ["A carrier's mass is the harmonic mean over directions.", "The distance to the next band is the least at one k-point, among the states within 0.1 eV of the edge.", "Coordinates of k are in the reciprocal axes of the conventional cell.", "The remaining notes are on the crystal's structure and ground state.", "The gap in r²SCAN is typically 20 to 30% too narrow, by our tests."], "values": {"electron_mass_mₑ": 0.6, "electron_masses_by_direction_mₑ": {"along b": 0.3, "along [101]": 0.69, "at 3° from [10−1]": 4.1}, "electron_density_of_states_mass_mₑ": 0.86, "effective_density_of_conduction_states_at_300_K_per_cm3": 2e+19, "conduction_bottom_at": "Γ", "distance_to_the_next_conduction_band_eV": 1.44, "hole_mass_mₑ": 1.0, "hole_masses_by_direction_mₑ": {"at 2° from the normal to the bc plane": 0.61, "along b": 1.2, "at 2° from c": 1.9}, "hole_density_of_states_mass_mₑ": 3.2, "effective_density_of_valence_states_at_300_K_per_cm3": 1.5e+20, "valence_top_at": "near k = (0, 0.12, 0)", "distance_to_the_next_valence_band_eV": 0.0}, "structure": {"cell": {"a": 6.477, "b": 3.803, "c": 6.682, "beta": 109.39}, "sites": [["Li", "1a", 0, 0, 0], ["Li", "1f", 0, 0.5, 0.5], ["Ca", "1e", 0.5, 0.5, 0], ["Zr", "1g", 0.5, 0, 0.5], ["S", "2m", 0.2529, 0, 0.7274], ["S", "2n", 0.2562, 0.5, 0.2697]], "relaxed_in": "r²SCAN", "starting_structure": "a calculated one from the Alexandria database"}, "ground_state": {"method": "r²SCAN", "program": "dft", "energy_above_hull_meV_per_atom": 50, "magnetic_order": "none"}, "run_times": {"this_property": ["r²SCAN single point with band energies, 2 runs (8 atoms, 54 k-points): 7 s (bands at 1 k-point) and 9 s (bands at 100 k-points) on 4 vCPUs (Intel Xeon).", "r²SCAN single point with band energies, 4 runs (8 atoms, 54 k-points): from 3 s to 9 s (both of those: bands at 320 k-points) on 16 vCPUs, summing to 26 s.", "BoltzTraP2, band interpolation and Boltzmann transport (8 atoms, 4 bands, 603 irreducible k-points): 7 s on 4 vCPUs (AMD EPYC).", "Together these used 8.5 vCPU-minutes."]}}